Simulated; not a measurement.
{"formula": "Rb3CaMn2Br9", "space_group": "P-3m1", "property": "electric field gradients and quadrupole couplings", "method": {"name": "r²SCAN+U+rVV10 (U = 1.7 eV on Mn)", "program": "dft", "known_error": "In our tests on 74 crystals, none a known magnet or with a U, 83 quadrupole couplings lay typically 10% from the measured ones, but small ones can be far off, and in four salts with nearly degenerate d orbitals Fe's Mössbauer splittings were mostly 1.6 to 3 times too large."}, "notes": ["The gradients are for atoms at rest. Vzz is the tensor's principal value of largest size. A coupling is the size of eQVzz/h, for the isotope's tabulated quadrupole moment Q (Stone, IAEA, INDC(NDS)-0833, 2021). A site's number counts its element's sites in the structure's order.", "The gradients are those of the magnetic state, whose order, uneven filling of the orbitals or slight distortion can give a site a gradient or an asymmetry that the structure's symmetry forbids. Where it makes a site's atoms differ, the largest is given. An NQR line leaves out the hyperfine field of that order, which would split it.", "The remaining notes are on the crystal's structure and ground state.", "In our tests on five chlorides and bromides, the gap in r²SCAN with a U was up to 1.5 eV too narrow.", "r²SCAN+U+rVV10 can choose the wrong magnetic order, or give one to a crystal that really has none."], "structure": {"cell": {"a": 7.666, "c": 9.41}, "sites": [["Rb", "1a", 0, 0, 0], ["Rb", "2d", "1/3", "2/3", 0.3275], ["Ca", "1b", 0, 0, 0.5], ["Mn", "2d", "1/3", "2/3", 0.8394], ["Br", "3e", 0.5, 0, 0], ["Br", "6i", 0.1715, 0.8285, 0.6746]], "relaxed_in": "r²SCAN+U+rVV10 (U = 1.7 eV on Mn)", "starting_structure": "a calculated one from the Alexandria database"}, "values": {"sites": {"Rb1": {"Vzz_1e21_V_per_m2": 0.052, "asymmetry": 0.0, "isotope": "87Rb", "quadrupole_coupling_size_MHz": 0.168, "highest_NQR_line_MHz": 0.084}, "Rb2": {"Vzz_1e21_V_per_m2": 0.021, "asymmetry": 0.0, "isotope": "87Rb", "quadrupole_coupling_size_MHz": 0.069, "highest_NQR_line_MHz": 0.035}, "Ca": {"Vzz_1e21_V_per_m2": -0.171, "asymmetry": 0.0, "isotope": "43Ca", "quadrupole_coupling_size_MHz": 0.168, "highest_NQR_line_MHz": 0.036}, "Mn": {"Vzz_1e21_V_per_m2": 0.086, "asymmetry": 0.0, "isotope": "55Mn", "quadrupole_coupling_size_MHz": 0.684, "highest_NQR_line_MHz": 0.205}, "Br1": {"Vzz_1e21_V_per_m2": 21.0, "asymmetry": 0.01, "Vzz_axis": "towards a neighbouring Mn", "isotope": "79Br", "quadrupole_coupling_size_MHz": 157, "highest_NQR_line_MHz": 78.5}, "Br2": {"Vzz_1e21_V_per_m2": 14.1, "asymmetry": 0.02, "Vzz_axis": "along its bonds to Ca and Mn", "isotope": "79Br", "quadrupole_coupling_size_MHz": 105, "highest_NQR_line_MHz": 52.5}}}, "ground_state": {"method": "r²SCAN+U+rVV10", "program": "dft", "energy_above_hull_meV_per_atom": 29, "magnetic_order": "antiferromagnetic"}, "notes_on_the_results": {"notes": ["By Löwdin's projections, Br1's p orbital along the axis of Vzz holds 1.79 electrons, and the two across it 1.95 each on average; Br2's p orbital along the axis of Vzz holds 1.79 electrons, and the two across it 1.92 each on average. These counts move charge from anions to cations, so they compare only between sites with like neighbours, and to about 0.03 electron. In our tests an imbalance of under 0.2 electron followed the gradient poorly."]}, "run_times": {"this_property": ["r²SCAN+U+rVV10 single point with electric field gradients (15 atoms, 100 k-points, spin-polarised): 38 s on 16 vCPUs (Intel Xeon).", "r²SCAN+U+rVV10 single point (15 atoms, 100 k-points, spin-polarised): 42 s on 16 vCPUs (Intel Xeon).", "Together these used 21 vCPU-minutes."]}}